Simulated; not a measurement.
{"formula": "Cu3Au2Ge", "space_group": "Cmmm", "property": "Bader charges", "method": {"name": "r²SCAN, with Bader's analysis of the density", "program": "our DFT code", "known_error": "In our tests on over 100 crystals, our DFT code's and VASP's mean charges of an element differed by 0.01 e in the median, and by about 0.3 e at most, in perchlorates, where our DFT code's match a calculation with all the electrons."}, "notes": ["Sites are numbered by element in the order of the structure's list, and are given only where an element's atoms differ by 0.05 e or more.", "A Bader charge is not an oxidation state: in a salt it's usually smaller, and in an alloy it also counts how the atoms share the space.", "Our own script averages the atoms' charges, and gives any maximum of the density on a bond between two like atoms of a non-metal or metalloid to those atoms.", "Electrons between the atoms, as in an electride, count as an atom's unless the density has a maximum there.", "The values leave out spin–orbit coupling."], "values": {"mean_charges_e": {"Cu": 0.26, "Au": -0.42, "Ge": 0.04}, "charges_of_unlike_sites_e": {"Au1": -0.35, "Au2": -0.59, "Au3": -0.36}, "mean_basin_volumes_Å3": {"Cu": 11.4, "Au": 18.3, "Ge": 15.4}}, "structure": {"cell": {"a": 4, "b": 12.064, "c": 7.138}, "sites": [["Cu", "4k", 0, 0, 0.2487], ["Cu", "8n", 0, 0.3265, 0.2621], ["Au", "2b", 0.5, 0, 0], ["Au", "2c", 0.5, 0, 0.5], ["Au", "4i", 0, 0.1665, 0], ["Ge", "4j", 0, 0.1582, 0.5]], "relaxed_in": "r²SCAN", "starting_structure": "a calculated one from the Alexandria database"}, "ground_state": {"method": "r²SCAN", "program": "our DFT code", "energy_above_hull_meV_per_atom": 74, "magnetic_order": "none"}, "notes_on_the_results": {"notes": ["The remaining notes are on the crystal's structure and ground state.", "The crystal's relaxation began in space group C2/m with 12 atoms in the primitive cell, and ended within 0.03 Å of the higher symmetry of space group Cmmm."]}, "run_times": {"this_property": ["Our DFT code, r²SCAN single point with Bader charges (12 atoms, 480 k-points): 31 s on 16 vCPUs (Intel Xeon)."]}}